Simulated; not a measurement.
{"formula": "AlAs", "space_group": "P6_3/mmc", "property": "Seebeck coefficient against doping and temperature", "of": {"carriers": "electrons"}, "method": {"name": "Boltzmann equation at a constant relaxation time, on r²SCAN's bands with spin–orbit coupling", "program": "The DFT code and BoltzTraP2 26.3.1", "known_error": "In our tests on six undoped semimetals at 300 K, it had the wrong sign in four, and missed the measured coefficients by 9 to 177 μV/K. In later tests with the DFT code on ScAs and WSi₂, whose bands overlap by over 1 eV, it had the right signs, and missed their small coefficients by up to 7 μV/K. Our only test on a doped crystal whose bands overlap by over 0.1 eV in r²SCAN was Cu₃SbSe₄, which is really a semiconductor, and there it missed measured coefficients by up to 340 μV/K."}, "notes": ["Each mass is that of one parabolic band with as many electrons and the same conductivity or Seebeck coefficient. Those are of the electrons alone, and count the undoped crystal's own among them.", "The values without an axis are for grains of all orientations side by side.", "While one sign of carrier conducts, the coefficient depends on how the relaxation time changes with energy, and not on its length. The second set of values has scattering in proportion to the density of states, which in doped crystals missed measurements by more, nearly always falling short, and sometimes had the wrong sign. Among undoped semimetals it had the measured sign in CoSi, NbP, NbAs, TaAs and ScAs, but on r²SCAN's bands not in Fe₂VAl.", "Doping only moves the Fermi level in the static crystal's bands, which is crude at 10²¹ per cm³. Phonon drag and polarons are left out, and whether the crystal can be so doped or so heated isn't calculated.", "The remaining notes are on the crystal's structure and ground state.", "A real form can lie above another if it is made at high pressure or temperature. DFT can also misrank two forms, as r²SCAN puts rutile above anatase, and hcp Co above bcc."], "caution": "Some of these results are doubtful; see the notes after them.", "structure": {"cell": {"a": 3.761, "c": 5.902}, "sites": [["Al", "2a", 0, 0, 0], ["As", "2c", "1/3", "2/3", 0.25]], "relaxed_in": "r²SCAN", "starting_structure": "a calculated one from the Materials Project"}, "values": {"seebeck_coefficient_microvolt_per_K": null}, "ground_state": {"method": "r²SCAN", "program": "dft", "energy_above_hull_meV_per_atom": 318, "magnetic_order": "none"}, "notes_on_the_results": {"notes": ["The interpolation misses further points by about 15 meV and puts a band edge 79 meV beyond every calculated level, which is more than our check allows. So the figures are only a guide, and aren't counted as this crystal's values.", "The undoped crystal's own electrons and holes change the coefficient by 10 μV/K or more up to 10²⁰ per cm³ at 300 K, up to 10²¹ at 600 K and up to 10²¹ at 900 K, and the second set's often at heavier doping and lower temperature too. Those values, of which some even have their sign reversed, hang on the overlap, and on giving electrons and holes the same relaxation time. r²SCAN can close a real gap.", "The bands have an overlap of 2.30 eV, against an overlap of 2.29 eV without spin–orbit coupling. A narrow gap or an overlap can change much with the method, and these results with it.", "Within 0.3 eV of their bottom, the conduction bands have minima at K (2 valleys). Valleys with a barrier of under 15 meV between them count as one.", "BoltzTraP2 interpolated the bands from 697 k-points that symmetry leaves distinct, and misses further points in and around the overlap by about 14 meV.", "If the real crystal has a gap, even HSE06 may leave it too narrow or closed, since the structure was relaxed without one, which can move the bonds that set it.", "The undoped values hang on the overlap, and the coefficient above all on the assumption that electrons and holes have the same relaxation time. At 300, 600 and 900 K the two sets disagree even in its sign, so the bands alone don't settle it.", "The highest power factor is sought among the dopings of 10¹⁷ to 10²¹ per cm³ that give the coefficient the carriers' own sign, and leave the Fermi level within 0.5 eV of the overlap. At 600 and 900 K it is still rising at one of those limits. At 300, 600 and 900 K its coefficient is under 100 μV/K in size, so the carriers' own conduction of heat would leave a poor thermoelectric.", "The remaining notes are on the crystal's structure and ground state.", "The crystal lies 318 meV per atom above another structure of this formula, a measured one (COD 1540257) in space group F-43m."]}, "run_times": {"this_property": ["r²SCAN+SOC single point with band energies (4 atoms, 847 k-points, bands at 56 k-points): 15 s on 4 vCPUs (AMD EPYC).", "r²SCAN+SOC single point with band energies, 3 runs (4 atoms, 847 k-points): from 8 s (bands at 149 k-points) to 12 s (bands at 287 k-points) on 16 vCPUs (AMD EPYC), summing to 31 s.", "BoltzTraP2, band interpolation and Boltzmann transport (4 atoms, 7 bands, 697 irreducible k-points): 99 s on 4 vCPUs (AMD EPYC).", "BoltzTraP2, band interpolation and search for valleys (4 atoms, 7 bands, 697 irreducible k-points): 82 s on 4 vCPUs (AMD EPYC).", "Together these used 21 vCPU-minutes."]}}